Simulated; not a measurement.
{"formula": "ZnB12O14(OH)10", "space_group": "P2_1/c", "property": "relaxed structure and ground state", "method": {"name": "vdW-DF2", "program": "VASP 6.6.1", "in_general": "The crystal is relaxed with density functional theory in VASP, a plane-wave PAW code, using vdW-DF2, a nonlocal van der Waals functional, with spin. DFT starts from a learned potential's guess (PET-MAD or PET-OMat) where that lies near the starting structure, and from the starting structure too where the guess goes far. A few collinear magnetic orders are tried wherever a moment survives, and the relaxation keeps the starting symmetry unless such an order lowers it. All this is at 0 K, for perfectly ordered crystals, without zero-point energy, spin–orbit coupling or a Hubbard U. VASP gives the energies, forces and stresses, and our own optimiser moves the atoms and the cell, with the stress corrected for the finite cutoff."}, "values": {"volume_Å3_per_atom": 9.42, "density_g_per_cm3": 2.21, "formation_energy_eV_per_atom": -2.035, "band_gap_eV": 5.48, "least_direct_gap_eV": 5.48, "magnetic_order": "none"}, "structure": {"cell": {"a": 11.801, "b": 8.672, "c": 8.862, "beta": 102.53}, "sites": [["Zn", "2a", 0, 0, 0], ["H", "4e", 0.1812, 0.1192, 0.3549], ["H", "4e", 0.2112, 0.6405, 0.5075], ["H", "4e", 0.2704, 0.5917, 0.0673], ["H", "4e", 0.3211, 0.2248, 0.6985], ["H", "4e", 0.4126, 0.0944, 0.9272], ["B", "4e", 0.0202, 0.2481, 0.7516], ["B", "4e", 0.0852, 0.5171, 0.2048], ["B", "4e", 0.1464, 0.2024, 0.5605], ["B", "4e", 0.283, 0.0387, 0.1417], ["B", "4e", 0.3528, 0.5966, 0.8957], ["B", "4e", 0.4735, 0.5925, 0.709], ["O", "4e", 0.0129, 0.0801, 0.7697], ["O", "4e", 0.0523, 0.2128, 0.105], ["O", "4e", 0.0804, 0.6735, 0.2222], ["O", "4e", 0.13, 0.1999, 0.3868], ["O", "4e", 0.1585, 0.4551, 0.1193], ["O", "4e", 0.1885, 0.5359, 0.5282], ["O", "4e", 0.2637, 0.2147, 0.1201], ["O", "4e", 0.2759, 0.0026, 0.3031], ["O", "4e", 0.3331, 0.6486, 0.0348], ["O", "4e", 0.3966, 0.0019, 0.112], ["O", "4e", 0.4225, 0.134, 0.8266], ["O", "4e", 0.4515, 0.854, 0.3481]], "relaxed_in": "vdW-DF2", "starting_structure": "a measured one from the Crystallography Open Database", "before_relaxation": {"space_group": "P2_1/c", "cell": {"a": 11.562, "b": 8.581, "c": 8.677, "beta": 102.61}, "sites": [["Zn", "2a", 0, 0, 0], ["H", "4e", 0.1726, 0.133, 0.361], ["H", "4e", 0.201, 0.619, 0.493], ["H", "4e", 0.2822, 0.594, 0.0649], ["H", "4e", 0.3103, 0.233, 0.683], ["H", "4e", 0.4172, 0.1012, 0.911], ["B", "4e", 0.0218, 0.2497, 0.7535], ["B", "4e", 0.0848, 0.5156, 0.2047], ["B", "4e", 0.147, 0.2046, 0.5599], ["B", "4e", 0.2821, 0.0395, 0.1416], ["B", "4e", 0.3512, 0.5973, 0.8976], ["B", "4e", 0.4724, 0.596, 0.7087], ["O", "4e", 0.0118, 0.0806, 0.7706], ["O", "4e", 0.0515, 0.2113, 0.1034], ["O", "4e", 0.0814, 0.6727, 0.2213], ["O", "4e", 0.1302, 0.2005, 0.3848], ["O", "4e", 0.1601, 0.4531, 0.1195], ["O", "4e", 0.1858, 0.5353, 0.5293], ["O", "4e", 0.2643, 0.2136, 0.1195], ["O", "4e", 0.2756, 0.0048, 0.3054], ["O", "4e", 0.3314, 0.6498, 0.037], ["O", "4e", 0.3965, 0.0004, 0.111], ["O", "4e", 0.4225, 0.1394, 0.8262], ["O", "4e", 0.4498, 0.8497, 0.3487]]}}, "measured": ["The calculation began from the structure of COD 1562654 (Yang et al., Journal of Solid State Chemistry, 2013, doi:10.1016/j.jssc.2013.02.017)."], "notes_on_the_results": {"notes": ["Relaxed ZnB₁₂O₁₄(OH)₁₀: space group P2_1/c, 94 atoms in the primitive cell, 9.42 Å³ per atom, 2.21 g/cm³", "Neighbours: Zn has 6 O (2 at 2.10, 2 at 2.19 and 2 at 2.21 Å) [ZnO₆ octahedron, angles 83 to 97°]. H1 and H4 have 1 O at 1.00 to 1.01 Å, and face 1 O at 1.64 to 1.66 Å (O–H···O 174 to 176°). H2 has 1 O at 0.98 Å, and faces 1 O at 2.31 Å (O–H···O 155°). H3 and H5 have 1 O at 0.98 to 0.99 Å, and face 1 O at 1.87 to 1.90 Å (O–H···O 171 to 175°). B1, B3 and B4 have 4 O at 1.43 to 1.63 Å. B2, B5 and B6 have 3 O at 1.37 to 1.41 Å. O1 and O2 have 2 B at 1.41 to 1.47 Å (119 to 120° apart) and 1 Zn at 2.10 to 2.19 Å. O3, O5, O8, O10 and O12 have 2 B at 1.37 to 1.48 Å (120 to 123° apart). O4 and O7 have 1 H at 1.00 to 1.01 Å and 2 B at 1.51 to 1.63 Å (B–O–B 127 to 131°). O6 has 1 H at 0.98 Å, 1 B at 1.48 Å and 1 Zn at 2.21 Å (B–O–Zn 128°). O9 and O11 have 1 H at 0.98 to 0.99 Å and 1 B at 1.38 Å.", "The strongest bonds, judged by their lengths, form layers, and the shortest contact between those is H–O at 1.66 Å. Between atoms other than H it is O–O at 2.66 Å.", "DFT ends in this structure both from the starting structure and from a learned potential's guess.", "Formation energy: −2.035 eV per atom, from hcp Zn (space group P6_3/mmc), H₂ molecules, α-rhombohedral B (space group R-3m) and O₂ molecules.", "Magnetism: no moments survive from a start with parallel spins.", "Band gap (vdW-DF2): 5.48 eV, direct, at Γ."]}, "run_times": {"this_calculation": ["The learned potential PET-MAD, first guess at the structure, which DFT may not use (94 atoms): 59 s on 4 vCPUs (AMD EPYC).", "VASP, vdW-DF2 single point, 2 runs (94 atoms, spin-polarised, light settings): 10 min (8 k-points) and 13 min (6 k-points) on 32 vCPUs.", "The learned potential PET-OMat, finite-difference Hessian to precondition DFT's relaxation, 3 runs (94 atoms): 39 to 46 s each on 4 vCPUs (AMD EPYC), summing to 2.2 min.", "VASP, vdW-DF2 relaxation, 3 runs (94 atoms): from 30 min (6 k-points, 8 steps) to 44 min (24 k-points, 3 steps) on 32 vCPUs (AMD EPYC), summing to 1.8 h.", "VASP, vdW-DF2 single point with band energies (94 atoms, 12 k-points, bands at 54 k-points): 39 min on 32 vCPUs (AMD EPYC).", "Together these used 92 vCPU-hours."]}}